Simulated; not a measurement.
{"step": "Ni(CH2CHCH2)2* → Ni(CH2CHCH2)(CH2CCH2)* + H*", "face": "NiSi₂(111)", "about": "Part of a network of reactions for the thermal atomic layer deposition of NiSi2 on itself. The slab was cut from the crystal at rev-vdW-DF2's lattice (a = 5.437 Å), and is 10.9 Å thick, with its lowest 50% of atoms held and Si outermost. In rev-vdW-DF2 it had the lowest surface energy of 18 endings of 9 low-index faces that aren't polar, each in its smallest cell, at chemical potentials midway between those of the film's equilibria with its two neighbouring solids. In rev-vdW-DF2's tests of this slab with Cl, CO and an adatom, a finer k-mesh than the energies' moved an energy of adsorption by up to 0.02 eV (2.5%), a wider cell (where the site was the same) by 0.009 eV (1.1%), and more held layers by 0.01 eV (1.2%), where the percentages are of those energies' mean size.", "method": "Plane-wave PAW DFT in our DFT code. rev-vdW-DF2 made the structures and vibrations, from starts that learned potentials proposed, and r²SCAN+rVV10, optB88-vdW and RPBE are single points on those structures. optB88-vdW is close kin to rev-vdW-DF2, so their agreement shows little, and RPBE has no dispersion, so it binds large fragments too weakly. A star marks what is adsorbed. Each fragment is alone in its cell on a clean face, where a film that grows is crowded and rough. Energies are electronic, with no zero-point energy unless they say so. The slab is Ni36Si72, with its lowest 54 atoms held, in a cell of 1.15 nm² by 27.5 Å, with a dipole correction. Its k-mesh is 2×2 shifted for structures and 3×3 shifted for energies, which are extrapolated from a Gaussian smearing of 0.2 eV. Each energy had a search for lower electronic states. rev-vdW-DF2's also tested for a magnet, and the other methods have spin only where it found one. Wavenumbers are with the slab held still, so by the reduced mass the stretch of a bond to one of its atoms is too low, by up to about half where that atom is much the lighter. Reactants and products are each at their lowest found, and apart, from runs that aren't among those timed here. For a metal complex that any cycle doses, a whole silane, H2, O2, O3 and N2O, that is only among the forms in which it lands from the gas. Free molecules and solids were relaxed in rev-vdW-DF2 too, in cells and meshes of their own, and each method has one cutoff for them and the slab. Atoms count as bonded within 1.22 times the sum of their covalent radii plus 0.1 Å, and hollows of different stacking aren't told apart.", "search": "The learned potential PET-MAD began 18 scans and 40 guesses with the bonds half made, and refined the lowest, which it also tried at 24 other places. Another learned potential climbed from 32 copies of the lowest tops. DFT tried 3 of the lowest paths, and a lower one may exist. Moves between sites and conformers are taken to be faster than the step. One calculator jumped between all these structures, which is the likely cause of any warning on its trajectory's energy.", "known_errors": ["Against 15 barriers of small molecules on Ru, Rh, Ir and NiAl, derived from measurements (three are those of functionals that match molecular beams, one of them RPBE), the mean absolute error was 0.41 eV (46% of the mean size) in rev-vdW-DF2, 0.50 (55%) in r²SCAN+rVV10, 0.35 (39%) in optB88-vdW and 0.16 (18%) in RPBE. On average rev-vdW-DF2 put the 7 from the gas 0.56 eV (77%) too low, the 5 splittings on the surface 0.29 eV (31%) too low and the 3 recombinations 0.28 eV (22%) too high. In rev-vdW-DF2, 29 differences between them of over 0.2 eV (0.87 on average) were 58% off, and 86% had the right sign. So rev-vdW-DF2 missed our pass mark (0.2 eV and 25%, with differences under 50% off and 85% right in sign). RPBE met it. Trends between faces are barely tested. No measured case had a halogen, a precursor or a large ligand, or was on Mo or a silicide.", "In all 26 whole reactions that were checked against tabulated enthalpies (of metal halides, carbonyls and RuO₄), all four methods put the way from the gaseous precursor to the film too far uphill, by a mean 1.6 to 1.9 eV a molecule (47% to 57% of the mean size). Their spread doesn't show this error, and how it's shared among the steps is unknown.", "A random 162 steps were searched again on PET-MAD alone, about three times as hard and from another seed. In rev-vdW-DF2 its top was over 0.1 eV lower (about 14% of a typical barrier) in 24, and that much higher in 11. Only 10 of the lower ones were converged saddles that lead to the products, and those were at most 0.5 eV lower.", "As a test of the program alone, VASP made r²SCAN+rVV10 single points on the same structures for 1099 steps of smaller fragments without spin. Its barriers differed from our DFT code's by a mean 0.004 eV (0.6% of their mean size), and by at most 0.03."], "outcome": "The top is a saddle that was converged on DFT's forces, with a negative curvature along its mode. DFT relaxations from its two sides gave the structures before and after it. Those could stop at 0.05 eV/Å, so either may be a shelf and no true minimum.", "top_above_the_reactants_eV": {"rev-vdW-DF2": 1.43, "r²SCAN+rVV10": 1.5, "optB88-vdW": 1.45, "RPBE": 1.41, "range": "0.09 eV, 6% of their mean size (0.07 eV without RPBE)"}, "top_above_the_free_molecule_eV": {"rev-vdW-DF2": -1.47, "r²SCAN+rVV10": -1.68, "optB88-vdW": -1.53, "RPBE": -0.11, "range": "1.57 eV, 131% of their mean size (0.21 eV without RPBE)", "signs": "agree"}, "reaction_energy_eV": {"rev-vdW-DF2": 0.21, "r²SCAN+rVV10": 0.1, "optB88-vdW": 0.23, "RPBE": 0.28, "range": "0.18 eV, 88% of their mean size (0.13 eV without RPBE)", "signs": "agree"}, "rates": {"about": "By transition-state theory, at kT/h over the highest in free energy of the top and the two sides, with no tunnelling, diffusion or count of equivalent paths. Where two fragments meet, a constant is per site, and is to be multiplied by both coverages. The adsorbate's atoms vibrate harmonically on a rigid slab, with imaginary modes and those under 50 cm⁻¹ raised to that, which understates the entropy of what is loosely bound.", "°C": [200, 300, 400], "forward": {"rev-vdW-DF2_zero_point_change_to_the_top_eV": -0.17, "rev-vdW-DF2_prefactor_over_the_top_at_300_°C_per_s": "1.7e+13", "log10_rate_constant_per_s": {"rev-vdW-DF2": [-0.3, 2.2, 3.9], "r²SCAN+rVV10": [-1.0, 1.6, 3.4], "optB88-vdW": [-0.5, 1.9, 3.7], "RPBE": [-0.1, 2.3, 4.0], "range": [0.9, 0.7, 0.6], "range_without_RPBE": [0.7, 0.6, 0.5]}}, "backward": {"rev-vdW-DF2_zero_point_change_to_the_top_eV": -0.07, "rev-vdW-DF2_prefactor_over_the_top_at_300_°C_per_s": "5.3e+13", "log10_rate_constant_per_s": {"rev-vdW-DF2": [1.5, 3.7, 5.2], "r²SCAN+rVV10": [-0.4, 2.1, 3.9], "optB88-vdW": [1.4, 3.6, 5.2], "RPBE": [2.3, 4.4, 5.8], "range": [2.7, 2.3, 1.9], "range_without_RPBE": [1.9, 1.6, 1.3]}}, "from_the_gas": {"about": "Of an ideal gas that is trapped at every collision, and then either leaves or takes this step, on 15 sites a nm².", "collisions_per_site_and_s_at_10_Pa": [6800.0, 6200.0, 5700.0], "log10_chance_per_collision": {"rev-vdW-DF2": [0.0, 0.0, 0.0], "r²SCAN+rVV10": [0.0, 0.0, 0.0], "optB88-vdW": [0.0, 0.0, 0.0], "RPBE": [-2.8, -3.0, -3.2], "range": [2.8, 3.0, 3.2], "range_without_RPBE": [0.0, 0.0, 0.0]}}}, "in_rev-vdW-DF2": {"apart": {"Ni(CH2CHCH2)2*": "Ni to 1 Ni and 2 Si; C to 1 Si (×2)", "Ni(CH2CHCH2)(CH2CCH2)*": "Ni to 1 Ni and 2 Si; C to 1 Si (×2)", "H*": "H to 1 Si"}, "along_the_path": {"before": {"eV_against_the_top_on_the_structures_mesh": -1.43, "parting_C13–H14_Å": 1.09, "bonded": "Ni to 1 Ni and 2 Si; C to 1 Si (×2)"}, "top": {"eV_against_the_top_on_the_structures_mesh": 0.0, "parting_C13–H14_Å": 1.76, "bonded": "Ni to 1 Ni and 2 Si; C to 1 Si (×2)"}, "after": {"eV_against_the_top_on_the_structures_mesh": -0.4, "parting_C13–H14_Å": 2.84, "bonded": "Ni to 1 Ni and 2 Si; C to 1 Si (×2); H to 1 Si"}}, "at_the_top": {"bonds_to_the_slab_Å": {"Ni1–Si(s)": [2.32, 2.35], "Ni1–Ni(s)": [2.57], "C7–Si(s)": [1.92], "C10–Si(s)": [1.92]}, "own_bonds_Å": {"Ni1–C2": 2.12, "Ni1–C5": 2.26, "C2–C5": 1.38, "C5–C7": 1.5, "Ni1–C13": 2.0, "C10–C13": 1.5, "Ni1–H14": 1.48, "C13–C15": 1.35}, "bader_charge_e": -1.35, "bader_charges_e": {"Ni1": 0.13, "C2": -0.11, "C5": -0.09, "C7": -0.61, "C10": -0.61, "C13": -0.17, "C15": -0.06}, "work_function_eV": {"clean": 4.74, "with_it": 4.42}, "d_band_centre_of_the_bonded_atoms_when_clean_eV": -2.67, "largest_move_of_a_slab_atom_Å": 0.2, "wavenumbers_cm-1": "784i 63 89 94 122 131 155 165 175 250 269 288 339 366 381 428 499 552 562 642 690 712 720 837 891 906 919 935 1007 1033 1092 1106 1124 1170 1243 1352 1362 1385 1399 1521 1541 1927 2892 2912 2943 2969 2996 3032 3036 3095 3124", "structure_Å": "Ni1 0.00 0.00 1.57; C2 -0.80 -0.82 3.36; H3 -0.45 -0.08 4.09; H4 -0.41 -1.83 3.49; C5 -1.92 -0.61 2.60; H6 -2.45 0.35 2.65; C7 -2.65 -1.74 1.93; H8 -2.14 -2.70 2.14; H9 -3.69 -1.82 2.29; C10 2.73 1.53 1.91; H11 3.14 2.44 2.39; H12 3.40 0.68 2.18; C13 1.32 1.29 2.34; H14 1.34 -0.44 2.03; C15 0.75 2.10 3.25; H16 1.32 2.93 3.68; H17 -0.28 2.00 3.59; Ni(s) -0.83 -0.50 -0.81; Si(s) 1.08 -1.49 0.16; Si(s) -0.77 1.68 0.12; Si(s) -2.74 -1.60 0.02; Si(s) 2.98 1.72 0.02"}}, "run_times": ["a search for a fragment's poses with the learned potential PET-MAD (125 atoms): 778 s on 16 vCPUs (AMD EPYC).", "a search for a step's saddles with the learned potential PET-MAD (125 atoms): 1,811 s on 16 vCPUs (AMD EPYC).", "rev-vdW-DF2 search for a saddle and its ends in our DFT code, with the learned potential PET-MAD choosing the steps (125 atoms): 1,340 s on 16 vCPUs (AMD EPYC).", "rev-vdW-DF2 relaxation of a slab in our DFT code (108 atoms): 33 s on 16 vCPUs (AMD EPYC).", "rev-vdW-DF2 single point on a slab in our DFT code, with a search for lower electronic states, 3 runs (108 to 125 atoms): 26 to 855 s each on 16 vCPUs (AMD EPYC).", "r²SCAN+rVV10 single point on a slab in our DFT code, with a search for lower electronic states, 2 runs (108 to 125 atoms): 128 to 222 s each on 16 vCPUs (AMD EPYC).", "optB88-vdW single point on a slab in our DFT code, with a search for lower electronic states, 2 runs (108 to 125 atoms): 47 to 77 s each on 16 vCPUs (AMD EPYC).", "RPBE single point on a slab in our DFT code, with a search for lower electronic states, 2 runs (108 to 125 atoms): 45 to 108 s each on 16 vCPUs (AMD EPYC, Intel Xeon).", "searches for saddles and their ends with a learned potential, and not DFT (125 atoms): 26 s on one shared H100.", "rev-vdW-DF2 force constants of an adsorbate by finite differences in our DFT code, 3 runs (125 atoms): 719 to 1,232 s each on 16 vCPUs (AMD EPYC, Intel Xeon)."]}